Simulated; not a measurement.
{"formula": "SrFeAl3", "space_group": "Pm-3m", "property": "optical response and colour of a metal", "method": {"name": "r²SCAN", "program": "dft", "known_error": "In our tests on 21 metals, its reflectance near 633 nm missed the measured one by 4 percentage points in the median, but by 19 to 28 in copper, TiN and AuAl₂, and in an earlier test by 38 in VN."}, "notes": ["The spectrum is that of independent particles, without local fields or spin–orbit coupling. The free electrons' damping isn't calculated, but taken as 0.1 eV. The transitions between bands are smeared by 0.1 eV, and their lifetimes, which would smooth peaks and dips, are left out.", "A reflectance is a flat surface's at normal incidence, and the colour is that of its mirror reflection in daylight. They and ε are means over polarisations. The film is free-standing and has that mean ε, and the sunlight is AM1.5G. The sphere is far smaller than the wavelength, and a value for a range is a mean over photon energy.", "These are the figures of the magnetic order that is given, and can change much with that order. The plasma energy and colour can be far off if the moments are false.", "The lowest plasmon is taken as the first energy at which ε₁ rises through zero with an ε₂ under 2, or under 5 if that zero is sharp. The strongest peak of energy loss can lie far higher. Over 8 eV ε₁ often grazes zero, so the plasmon can be many eV wide, and another zero could have counted. Its energy hasn't been tested against measurement.", "The remaining notes are on the crystal's structure and ground state.", "r²SCAN puts the magnetic metals Cr, Fe and Co too low in energy beside many of their compounds, so one that has been made can seem unstable, most of all where that element is among its competing phases.", "r²SCAN can give a metal moments that are too large, or that the real one lacks, and can choose the wrong order."], "values": {"unscreened_plasma_energy_of_free_electrons_eV": 1.96, "lowest_plasmon_eV": 13.58, "interband_onset_eV": null, "reflectance_percent": {"450 nm": 47, "550 nm": 48, "633 nm": 45, "650 nm": 44}, "permittivity_at_633_nm": {"ε1": 18, "ε2": 14}, "interband_ε2": {"0.5 eV": 12, "0.75 eV": 9.0, "1 eV": 6.6, "1.25 eV": 6.1, "1.5 eV": 7.7, "2 eV": 14, "3 eV": 18, "5 eV": 8.3}, "colour_CIELAB": {"L*": 74, "a*": -3, "b*": 0, "C*": 3}, "sunlight_absorbed_by_an_opaque_piece_percent": 58, "daylight_through_a_10_nm_film_percent": 23, "absorption_of_a_small_sphere_in_water_um2_per_um3": {"400 to 700 nm": 8.7, "700 to 1350 nm": 2.7}, "mean_interband_ε2_from_800_to_2500_nm": 7.8}, "structure": {"cell": {"a": 4.622}, "sites": [["Sr", "1a", 0, 0, 0], ["Fe", "1b", 0.5, 0.5, 0.5], ["Al", "3c", 0, 0.5, 0.5]], "relaxed_in": "r²SCAN", "starting_structure": "a calculated one from the Alexandria database"}, "ground_state": {"method": "r²SCAN", "program": "dft", "energy_above_hull_meV_per_atom": 96, "magnetic_order": "ferromagnetic"}, "notes_on_the_results": {"notes": ["The mean ε₁ first rises through zero at 0.46 eV, but with an ε₂ of 17 that is too damped to count as a plasmon. The lowest zero that is sharp, or has little loss, is the plasmon at 13.58 eV.", "Up to 8 eV, the mean ε₂ of the transitions between bands has a local peak of 21 at 2.4 eV. It is already over 1 at 0.3 eV, the lowest energy that is looked at, so no onset is given. A clear window, in which it stays under 1 just above the plasmon, is looked for only where the plasmon lies under 5 eV.", "The absorption of a small sphere of it in water has no strong, clear peak between 0.5 and 5 eV, but rises to 64 μm² per μm³ by 5 eV. The sphere's plasmon needs ε₁ near −3.5 and a small ε₂."]}, "run_times": {"this_property": ["r²SCAN single point with independent-particle optics (5 atoms, 864 k-points, 59 bands, k·p interpolation between the k-points, spin-polarised): 38 s on 4 vCPUs (AMD EPYC)."]}}